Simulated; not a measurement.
{"formula": "SnF2", "space_group": "Cc", "property": "Bader charges", "method": {"name": "r²SCAN+rVV10, with Bader's analysis of the density", "program": "our DFT code", "known_error": "In our tests on over 100 crystals, our DFT code's and VASP's mean charges of an element differed by 0.01 e in the median, and by about 0.3 e at most, in perchlorates, where our DFT code's match a calculation with all the electrons."}, "notes": ["A Bader charge is not an oxidation state: in a salt it's usually smaller, and in an alloy it also counts how the atoms share the space.", "Our own script averages the atoms' charges, and gives any maximum of the density on a bond between two like atoms of a non-metal or metalloid to those atoms.", "The values leave out spin–orbit coupling.", "The remaining notes are on the crystal's structure and ground state.", "The gap of a halide in r²SCAN+rVV10 is typically 25 to 35% too narrow, by our tests."], "caution": "The crystal's structure or ground state is in some doubt; see the notes after the results.", "values": {"mean_charges_e": {"Sn": 1.61, "F": -0.81}, "mean_basin_volumes_Å3": {"Sn": 22.3, "F": 14.5}}, "structure": {"cell": {"a": 14.056, "b": 5.24, "c": 5.907, "beta": 109.58}, "sites": [["Sn", "4a", 0, 0.2362, 0], ["Sn", "4a", 0.2355, 0.2689, 0.6935], ["F", "4a", 0.0936, 0.0881, 0.5], ["F", "4a", 0.128, 0.3948, 0.8953], ["F", "4a", 0.2576, 0.0974, 0.3615], ["F", "4a", 0.433, 0.3916, 0.1461]], "relaxed_in": "r²SCAN+rVV10", "starting_structure": "a calculated one from the Alexandria database"}, "ground_state": {"method": "r²SCAN+rVV10", "program": "our DFT code", "energy_above_hull_meV_per_atom": 38, "magnetic_order": "none"}, "notes_on_the_results": {"notes": ["The remaining notes are on the crystal's structure and ground state.", "The crystal's relaxation moved far from the starting structure.", "The crystal lies 38 meV per atom above another structure of this formula, one from our own calculations in space group Pbcn.", "Another structure of this formula, a measured one (COD 1523455) in space group C2/c, lies 33 meV per atom below the crystal."]}, "run_times": {"this_property": ["Our DFT code, r²SCAN+rVV10 single point with Bader charges (12 atoms, 200 k-points): 14 s on 16 vCPUs (AMD EPYC)."]}}